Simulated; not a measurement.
{"formula": "Li3SbS3", "space_group": "Pna2_1", "property": "surface energy and band edges", "of": {"face": "(0 1 1)", "terminations": ["Li, with S at 0.29 Å beneath it as cut", "Li, with Li at 0.45 Å and S at 0.53 Å beneath it as cut"]}, "method": {"name": "r²SCAN on a slab", "program": "dft"}, "notes": ["The cut breaks 14.3 Li–S (2.44 to 2.78 Å) bonds per nm², for the two new faces together.", "The slab's two sides differ, so its energy and stress are their means, and any pair of numbers is in the order of the terminations.", "The slab is bare and stoichiometric. A learned potential (PET-OMat) chose its cut.", "The values leave out spin–orbit coupling.", "The remaining notes are on the crystal's structure and ground state.", "The gap in r²SCAN is typically 20 to 30% too narrow, by our tests."], "caution": "Some of these results are doubtful; see the notes after them.", "structure": {"cell": {"a": 8.005, "b": 6.796, "c": 10.128}, "sites": [["Li", "4a", 0.06, 0.0436, 0], ["Li", "4a", 0.0888, 0.3458, 0.4585], ["Li", "4a", 0.2431, 0.3747, 0.1588], ["Sb", "4a", 0.2368, 0.3948, 0.7751], ["S", "4a", 0.0368, 0.1384, 0.2663], ["S", "4a", 0.1607, 0.696, 0.4583], ["S", "4a", 0.178, 0.7041, 0.0818]], "relaxed_in": "r²SCAN", "starting_structure": "a calculated one from the Materials Project", "slab": {"atoms": 84, "thickness_A": 16.9, "surface_cell": {"a": 8.0, "b": 12.2, "gamma": 90.0}}}, "values": {"mean_surface_energy_J_per_m2": null, "ionisation_energy_eV": null, "electron_affinity_eV": null}, "ground_state": {"method": "r²SCAN", "program": "dft", "energy_above_hull_meV_per_atom": 0, "magnetic_order": "none"}, "notes_on_the_results": {"notes": ["As cut, the slab has an electric field inside, from a polar cut or from charge that passes between its sides, and it wasn't relaxed. Another termination of this face needn't have one. Such a field tilts a slab's levels, and makes its energy depend on its thickness. So its figures are unreliable, and none is given as a value.", "The remaining notes are on the crystal's structure and ground state.", "Learned potentials relaxed some other structures of this formula and put them higher, and DFT didn't calculate them, so one may still be lower."], "on_the_method": {"known_error": "None applies, since it gives no value."}}, "run_times": {"this_property": ["The learned potential PET-OMat, first guess at the structure, which DFT may not use (28 atoms): 9 s on 4 vCPUs (AMD EPYC).", "The learned potential PET-OMat, screening and relaxations of candidate slabs, 5 runs (at most 128 atoms): from 2.2 min (1 face) to 10 min (13 faces) on 16 vCPUs, summing to 23 min.", "r²SCAN relaxation in a fixed cell, 2 runs (6 k-points, cell with vacuum): 29 s (56 atoms, 5 steps) and 34 s (84 atoms, 4 steps) on 16 vCPUs (AMD EPYC).", "r²SCAN single point, 25 runs: from 13 s (56 atoms, 4 k-points, cell with vacuum) to 8.0 min (168 atoms, 32 k-points, cell with vacuum) on 16 vCPUs (AMD EPYC), summing to 41 min.", "r²SCAN single point, 5 runs (28 atoms): from 14 s (18 k-points) to 29 s (30 k-points) on 4 vCPUs (AMD EPYC), summing to 97 s.", "r²SCAN single point with band energies (84 atoms, 6 k-points, bands at 14 k-points, cell with vacuum): 57 s on 16 vCPUs (AMD EPYC).", "r²SCAN single point with band energies, 2 runs (28 atoms, bands at 1 k-point): 17 s (18 k-points) and 18 s (24 k-points) on 4 vCPUs (AMD EPYC).", "HSE06 single point with band energies (28 atoms, 24 k-points, bands at 4 k-points): 31 s on 32 vCPUs (AMD EPYC).", "HSE06 single point (56 atoms, 4 k-points, cell with vacuum): 60 s on 16 vCPUs (AMD EPYC).", "Together these used 18 vCPU-hours.", "These runs were for 9 cuts of its faces together."]}}